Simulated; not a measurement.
{"formula": "HfTi4Bi4", "space_group": "I4/m", "property": "relaxed structure and formation energy", "method": {"name": "r²SCAN", "program": "dft", "known_error": "On compounds other than oxides and halides in our tests, it missed measured formation enthalpies by 0.06 eV per atom and volumes by 1.6% on average. Its competing phases and elements may have used any of our builds. Put on one zero, their energies agreed within 0.13 meV per atom in nine of ten, but about one magnetic run in fifty ended in another state."}, "notes": ["A learned potential took the relaxation's first steps, and DFT finished it. No distortion of lower symmetry was looked for, except any that an order of spins or orbitals brings, so the crystal may be unstable against one.", "The values with spin–orbit coupling rest on a further run, with no atom moved and the spins started along c. All the others leave it out. In our tests on four compounds of Pb, formation energies lay 0.12 eV per atom below measured enthalpies on average without the coupling, and 0.03 below with it.", "The hull is built from a list of measured and predicted phases of these elements, in the same method. Most of those were relaxed by a learned potential and then loosely by DFT, which in a few left the potential's cell as it was.", "In our tests the cohesive energies of 22 transition metals missed by 0.4 eV per atom on average, and a compound carries its elements' errors in proportion.", "Without spin–orbit coupling, which lowers free atoms of Tl, Pb, Bi and Po, the cohesive energy is too high.", "The states at the Fermi level are averaged over about 0.1 eV.", "The formation energy is relative to hcp Hf, ω-Ti (lower in r²SCAN than its usual form) and rhombohedral Bi.", "Our list of phases has no other structure of this formula, so none was compared.", "r²SCAN can give a metal moments that are too large, or that the real one lacks, and can choose the wrong order."], "values": {"formation_energy_eV_per_atom": -0.252, "energy_above_hull_meV_per_atom": 4, "cohesive_energy_eV_per_atom": 4.06, "band_gap_eV": 0.0, "states_at_fermi_level_per_eV_per_atom": 0.53, "unenhanced_sommerfeld_coefficient_mJ_per_K2_per_mol_of_atoms": 1.24, "density_g_per_cm3": 9.14, "volume_Å3_per_atom": 24.35, "magnetic_order": "ferromagnetic", "kind_of_order_is_decided_in_this_method": true, "net_moment_μB_per_formula_unit": 4.6, "formation_energy_with_spin_orbit_eV_per_atom": -0.22, "band_gap_with_spin_orbit_eV": 0.0, "states_at_fermi_level_with_spin_orbit_per_eV_per_atom": 0.54, "dimensions_of_bonding": 3, "is_polar": false, "nearest_neighbours_Å": {"Ti–Bi": 2.88, "Hf–Ti": 3.06}, "neighbours": {"Hf": "8 Ti at 3.06 Å and 4 Bi at 3.10 Å [cuboctahedron]", "Ti": "5 Bi (1 at 2.88, 2 at 2.90 and 2 at 2.93 Å), 2 Hf at 3.06 Å and 2 Ti at 3.38 Å", "Bi": "5 Ti (1 at 2.88, 2 at 2.90 and 2 at 2.93 Å) and 1 Hf at 3.10 Å"}, "shortest_distances_of_other_pairs_Å": {"Hf–Hf": 3.82, "Bi–Bi": 3.82}, "lowest_mixture_of_other_formulas": [{"formula": "Ti5Bi4", "space_group": "I4/m", "share_of_atoms": 0.667, "formation_energy_eV_per_atom": -0.259, "structure_is_from": "Alexandria"}, {"formula": "HfBi", "space_group": "Cmcm", "share_of_atoms": 0.222, "formation_energy_eV_per_atom": -0.25, "structure_is_from": "the Materials Project"}, {"formula": "Ti2Bi", "space_group": "I4/mmm", "share_of_atoms": 0.111, "formation_energy_eV_per_atom": -0.248, "structure_is_from": "the Materials Project"}], "energy_above_that_mixture_meV_per_atom": 4}, "structure": {"cell": {"a": 10.719, "c": 3.816}, "sites": [["Hf", "2a", 0, 0, 0], ["Ti", "8h", 0.3118, 0.381, 0], ["Bi", "8h", 0.0614, 0.283, 0]], "relaxed_in": "r²SCAN", "before_relaxation": {"source": "a calculated one, made by putting other elements into a structure from the Materials Project or the Crystallography Open Database and relaxing it with the learned potential PET-OMat", "space_group": "I4/m", "cell": {"a": 10.736, "c": 3.705}, "sites": [["Hf", "2a", 0, 0, 0], ["Ti", "8h", 0.313, 0.3763, 0], ["Bi", "8h", 0.0576, 0.2877, 0]]}}, "run_times": {"relaxation_and_ground_state": ["The learned potential PET-MAD, first guess at the structure, which DFT may not use (9 atoms): 19 s on 4 vCPUs (AMD EPYC).", "r²SCAN single point, 7 runs: from 7 s (9 atoms, 48 k-points, spin-polarised) to 43 s (9 atoms, 648 k-points, spin-polarised) on 4 vCPUs, summing to 2.9 min.", "r²SCAN single point, 4 runs (spin-polarised): from 11 s (9 atoms, 160 k-points, light settings) to 2.9 min (18 atoms, 324 k-points) on 16 vCPUs, summing to 3.9 min.", "r²SCAN single point, 2 runs (18 atoms, 96 k-points, spin-polarised, light settings): 4 s each on one H100 GPU.", "r²SCAN relaxation (9 atoms, 180 k-points, spin-polarised, 5 steps): 29 s on 4 vCPUs (AMD EPYC 9R45).", "r²SCAN relaxation (18 atoms, 96 k-points, spin-polarised, 5 steps): 53 s on 16 vCPUs (AMD EPYC).", "r²SCAN single point, 2 runs (spin-polarised, light settings): 36 s (9 atoms, 160 k-points) and 88 s (18 atoms, 80 k-points) on 4 vCPUs.", "r²SCAN single point with band energies (9 atoms, 648 k-points, bands at 166 k-points, spin-polarised): 4 s on one H100 GPU.", "r²SCAN single point with density of states (9 atoms, 81 k-points, 648-point k-mesh for the density of states, spin-polarised): 42 s on 4 vCPUs (AMD EPYC).", "r²SCAN+SOC single point with density of states (9 atoms, 81 k-points, 648-point k-mesh for the density of states): 2.3 min on 16 vCPUs (Intel Xeon).", "Together these used 2.3 vCPU-hours and 12 s of an H100."]}}